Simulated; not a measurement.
{"formula": "C8H11N7O5", "space_group": "P-1", "property": "refractive index and optical absorption", "method": {"name": "r²SCAN+rVV10 by independent particles, moved to HSE06's gap, without excitons, local fields, phonons or spin–orbit coupling", "program": "dft", "known_error": "In our tests on three crystals of molecules or rare-gas atoms the refractive index was 6 to 9% too high, partly because their relaxed cells are denser than the measured ones."}, "notes": ["Local fields, which are strong in a molecule or a molecular ion, would lower the index most along its bonds, and can halve the birefringence, though they hardly changed a carbonate's.", "The onsets rest on HSE06's gap, which is too narrow in such crystals, and leave out excitons, which lower a real edge and so take back much of that error, or reverse it. In our two tests, that gap lay 0.3 and 0.4 eV above the measured edge of absorption.", "Coordinates of k are in the reciprocal axes of the conventional cell.", "The remaining notes are on the crystal's structure and ground state.", "In a crystal of molecules, the gap in r²SCAN+rVV10 was typically 35 to 45% narrower than by G₀W₀ in our tests."], "structure": {"cell": {"a": 6.444, "b": 9.093, "c": 10.234, "alpha": 94.89, "beta": 96.14, "gamma": 107.74}, "sites": [["C", "2i", 0.0154, 0.3337, 0.2792], ["C", "2i", 0.0557, 0.7851, 0.9253], ["C", "2i", 0.1282, 0.8114, 0.7212], ["C", "2i", 0.1543, 0.9212, 0.3438], ["C", "2i", 0.2235, 0.477, 0.1091], ["C", "2i", 0.3079, 0.0423, 0.8946], ["C", "2i", 0.3651, 0.1314, 0.4228], ["C", "2i", 0.4546, 0.4774, 0.1596], ["H", "2i", 0.0563, 0.8096, 0.0304], ["H", "2i", 0.0916, 0.4266, 0.3587], ["H", "2i", 0.1969, 0.8716, 0.6418], ["H", "2i", 0.1971, 0.4654, 0.0013], ["H", "2i", 0.1996, 0.5851, 0.1482], ["H", "2i", 0.238, 0.1221, 0.8465], ["H", "2i", 0.3117, 0.0643, 1.0009], ["H", "2i", 0.4734, 0.0597, 0.8701], ["H", "2i", 0.4316, 0.4204, 0.8717], ["H", "2i", 0.4671, 0.2696, 0.1735], ["H", "2i", 0.4803, 0.4904, 0.2679], ["O", "2i", 0.0389, 0.2959, 0.5718], ["O", "2i", 0.0508, 0.3036, 0.7852], ["O", "2i", 0.3902, 0.6233, 0.5293], ["O", "2i", 0.4978, 0.3423, 0.1072], ["O", "2i", 0.5165, 0.2427, 0.6335], ["N", "2i", 0.0111, 0.7634, 0.3286], ["N", "2i", 0.0577, 0.3475, 0.1511], ["N", "2i", 0.1708, 0.8827, 0.8494], ["N", "2i", 0.2177, 0.9928, 0.2386], ["N", "2i", 0.2417, 1.0016, 0.4619], ["N", "2i", 0.3568, 0.1322, 0.2911], ["N", "2i", 0.506, 0.26, 0.5153]], "relaxed_in": "r²SCAN+rVV10", "starting_structure": "a measured one from the Crystallography Open Database"}, "values": {"refractive_index_at_long_wavelengths": 1.75, "electronic_permittivity": 3.06, "refractive_index_at_589_nm": 1.8, "refractive_index_at_589_nm_by_polarisation": {"at 22° from a": 1.5, "along c": 1.9, "at 40° from b": 1.96}, "birefringence_at_long_wavelengths": 0.4, "birefringence_at_589_nm": 0.462, "abbe_number": 18, "onset_of_direct_absorption_at_1_per_μm_eV": 3.45, "onset_above_band_gap_eV": 0.02, "onset_of_direct_absorption_at_10_per_μm_eV": 4.25, "direct_absorption_at_589_nm_per_μm": 0, "efficiency_of_an_ideal_solar_cell_0.5_μm_thick_by_direct_absorption_percent": 1.4}, "ground_state": {"method": "r²SCAN+rVV10", "program": "dft", "energy_above_hull_meV_per_atom": 433, "magnetic_order": "none"}, "notes_on_the_results": {"notes": ["Every transition is moved up by 1.05 eV, which makes the least direct gap 3.45 eV, as in HSE06. That is also its band gap, to within 0.02 eV.", "The transition across r²SCAN+rVV10's least direct gap, at the zone-boundary point k = (0.5, −0.5, 0), is weak: its Kane energy 2|p|²/m is 0.11 eV, as a mean over polarisations. The first transition at that point whose mean Kane energy is 1 eV or more lies 0.89 eV higher.", "The polarisations' onsets lie close together: their spread, from where one reaches 1 per μm to where all do, is 0.07 eV.", "Up to 10 eV, the mean ε₂, smoothed by 0.1 eV, has 7 peaks, of which the lowest in energy and the most prominent are 0.59 at 3.8 eV, 3.8 at 4.4 eV, 2.9 at 6.2 eV and 2.2 at 7.2 eV.", "The remaining notes are on the crystal's structure and ground state.", "Its volume ends 9% smaller than in the measured structure from which it began. The calculation leaves out thermal and zero-point expansion."]}, "run_times": {"this_property": ["HSE06 single point with band energies (62 atoms, 24 k-points, bands at 5 k-points): 52 s on 32 vCPUs (Intel Xeon).", "r²SCAN+rVV10 single point with independent-particle optics (62 atoms, 36 k-points, 18-point k-mesh for the optics, 250 bands, k·p interpolation between the k-points): 37 s on 16 vCPUs (AMD EPYC).", "r²SCAN+rVV10 single point with independent-particle optics (62 atoms, 36 k-points, 1 k-point for the optics, 79 empty bands): 29 s on 16 vCPUs (AMD EPYC).", "Together these used 45 vCPU-minutes."]}}